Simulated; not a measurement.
{"formula": "CeFe2P2", "space_group": "I4/mmm", "property": "Bader charges", "method": {"name": "r²SCAN, with Bader's analysis of the density", "program": "our DFT code", "known_error": "In our tests on over 100 crystals, our DFT code's and VASP's mean charges of an element differed by 0.01 e in the median, and by about 0.3 e at most, in perchlorates, where our DFT code's match a calculation with all the electrons."}, "notes": ["A Bader charge is not an oxidation state: in a salt it's usually smaller, and in an alloy it also counts how the atoms share the space.", "Our own script averages the atoms' charges, and gives any maximum of the density on a bond between two like atoms of a non-metal or metalloid to those atoms.", "The remaining notes are on the crystal's structure and ground state.", "r²SCAN leaves the 4f electron of trivalent Ce at the Fermi level, which can make an insulator a metal. A partly filled 4f shell has several states in r²SCAN, and a calculation can end in one that is up to 0.1 eV per atom above the lowest. r²SCAN puts the magnetic metals Cr, Fe and Co too low in energy beside many of their compounds, so one that has been made can seem unstable, most of all where that element is among its competing phases.", "In square sheets of Fe in tetrahedra, r²SCAN gives moments that are too large, and often a gap. Real crystals with such sheets are mostly metals, with smaller moments or, as in FeSe and LiFeAs, no magnetic order.", "r²SCAN can give a metal moments that are too large, or that the real one lacks, and can choose the wrong order."], "caution": "Some of these results are doubtful; see the notes after them.", "structure": {"cell": {"a": 3.828, "c": 10.26}, "sites": [["Ce", "2a", 0, 0, 0], ["Fe", "4d", 0, 0.5, 0.25], ["P", "4e", 0, 0, 0.3565]], "relaxed_in": "r²SCAN", "starting_structure": "a calculated one from the Materials Project"}, "values": {"mean_charges_e": null}, "ground_state": {"method": "r²SCAN", "program": "our DFT code", "energy_above_hull_meV_per_atom": 28, "magnetic_order": "antiferromagnetic", "kind_of_order_is_decided_in_this_method": false}, "notes_on_the_results": {"notes": ["A run for this analysis departs from the ground state's: a moment differs by 1.32 μB. So one of the two isn't converged, or they are in different states. For that reason its figures, which follow, don't count as the crystal's values.", "Bader charges, in e, as each element's mean: Ce +1.52, Fe +0.18 and P −0.94.", "The atoms' regions have mean volumes, in Å³, of: Ce 19.1, Fe 11.0 and P 17.1.", "The remaining notes are on the crystal's structure and ground state.", "The magnetic order is undecided, since the lowest states are too close to rank with confidence."]}, "run_times": {"this_property": ["Our DFT code, r²SCAN single point with Bader charges (10 atoms, 600 k-points, spin-polarised): 5.6 min on 16 vCPUs (AMD EPYC)."]}}